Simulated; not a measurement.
{"formula": "Rh5Ir3", "space_group": "Pmm2", "property": "optical response and colour of a metal", "method": {"name": "r²SCAN", "program": "dft", "known_error": "In our tests on 21 metals, its reflectance near 633 nm missed the measured one by 4 percentage points in the median, but by 19 to 28 in copper, TiN and AuAl₂, and in an earlier test by 38 in VN."}, "notes": ["The spectrum is that of independent particles, without local fields or spin–orbit coupling. The free electrons' damping isn't calculated, but taken as 0.1 eV. The transitions between bands are smeared by 0.1 eV, and their lifetimes, which would smooth peaks and dips, are left out.", "A reflectance is a flat surface's at normal incidence, and the colour is that of its mirror reflection in daylight. They and ε are means over polarisations. The film is free-standing and has that mean ε, and the sunlight is AM1.5G. The sphere is far smaller than the wavelength, and a value for a range is a mean over photon energy.", "The lowest plasmon is taken as the first energy at which ε₁ rises through zero with an ε₂ under 2, or under 5 if that zero is sharp."], "caution": "The crystal's structure or ground state is in some doubt; see the notes after the results.", "values": {"unscreened_plasma_energy_of_free_electrons_eV": 8.61, "least_unscreened_plasma_energy_over_polarisations_eV": 8.24, "polarisation_of_plasmon_and_onset": "none, as they are those of the mean ε", "lowest_plasmon_eV": null, "interband_onset_eV": null, "reflectance_percent": {"450 nm": 78, "550 nm": 81, "633 nm": 80, "650 nm": 80}, "permittivity_at_633_nm": {"ε1": -34, "ε2": 38}, "interband_ε2": {"0.5 eV": 148, "0.75 eV": 77, "1 eV": 54, "1.25 eV": 48, "1.5 eV": 47, "2 eV": 35, "3 eV": 16, "5 eV": 3.9}, "plasmonic_quality_−ε1/ε2_at_633_nm": 0.91, "colour_CIELAB": {"L*": 92, "a*": -1, "b*": 2, "C*": 3}, "sunlight_absorbed_by_an_opaque_piece_percent": 17, "daylight_through_a_10_nm_film_percent": 9, "width_of_hyperbolic_range_eV": 0.0, "absorption_of_a_small_sphere_in_water_um2_per_um3": {"400 to 700 nm": 6.4, "700 to 1350 nm": 1.6}, "mean_interband_ε2_from_800_to_2500_nm": 66}, "structure": {"cell": {"a": 2.7, "b": 5.398, "c": 7.628}, "sites": [["Rh", "1a", 0, 0, -0.0006], ["Rh", "1a", 0, 0, 0.4973], ["Rh", "1b", 0, 0.5, 0], ["Rh", "2h", 0.5, 0.2508, 0.7478], ["Ir", "1b", 0, 0.5, 0.4976], ["Ir", "2h", 0.5, 0.2501, 0.249]], "relaxed_in": "r²SCAN", "starting_structure": "a calculated one from the Alexandria database"}, "ground_state": {"method": "r²SCAN", "program": "dft", "energy_above_hull_meV_per_atom": 9, "magnetic_order": "none"}, "notes_on_the_results": {"notes": ["The free electrons' plasma energy is 8.61 eV (8.9 along a, 8.7 along b and 8.2 along c). The mean ε₁ first rises through zero at 8.88 eV, but with an ε₂ of 2.0 that is too damped to count as a plasmon. With such a loss a zero counts only if its width is under a fifth of its energy, and this one's width is 3.84 eV. The mean ε has no plasmon up to 24 eV.", "The mean ε₂ of the transitions between bands is already over 1 at 0.3 eV, the lowest energy that is looked at, so no onset is given.", "The absorption of a small sphere of it in water has no strong, clear peak between 0.5 and 5 eV, but rises to 70 μm² per μm³ by 5 eV. The sphere's plasmon needs ε₁ near −3.5 and a small ε₂.", "The remaining notes are on the crystal's structure and ground state.", "Another structure of this formula, one from our own calculations in space group C2/m, lies 7 meV per atom below the crystal."]}, "run_times": {"this_property": ["r²SCAN single point with independent-particle optics (8 atoms, 528 k-points, 264-point k-mesh for the optics, 147 bands, k·p interpolation between the k-points): 2.0 min on 4 vCPUs (AMD EPYC)."]}}